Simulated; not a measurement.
{"formula": "PaCl5", "space_group": "C2/c", "property": "electric field gradients and quadrupole couplings", "method": {"name": "r²SCAN+rVV10", "program": "dft", "known_error": "In our tests on 74 crystals, 83 quadrupole couplings of various elements lay typically 10% from the measured ones, and within 25% four times in five, though small ones can be far off."}, "notes": ["The gradients are for atoms at rest. Vzz is the tensor's principal value of largest size. A coupling is the size of eQVzz/h, for the isotope's tabulated quadrupole moment Q (Stone, IAEA, INDC(NDS)-0833, 2021). A site's number counts its element's sites in the structure's order. The gradients are calculated with harder PAW data than usual, which can change the gradients at elements other than Pa by about a tenth.", "Spin–orbit coupling is left out, which can move the gradients at and beside Pa. In our tests it moved some heavy elements' by next to nothing, and Bi's in Bi₂Se₃ by over half.", "The remaining notes are on the crystal's structure and ground state.", "Few compounds of Pa have been made, so a missing competing phase is likelier than usual.", "Where empty 5f levels set the gap, that in r²SCAN+rVV10 can be far narrower than a hybrid functional's, and we haven't tested it against measurement.", "With spin–orbit coupling a gap in r²SCAN+rVV10 is usually too narrow, so it needn't be nearer the real one than the gap without."], "structure": {"cell": {"a": 7.883, "b": 11.307, "c": 8.41, "beta": 106.9}, "sites": [["Pa", "4e", 0, 0.0727, 0.25], ["Cl", "4e", 0, 0.2939, 0.25], ["Cl", "8f", 0.0097, 0.131, 0.9374], ["Cl", "8f", 0.1717, 0.4326, 0.6573]], "relaxed_in": "r²SCAN+rVV10", "starting_structure": "a measured one from the Crystallography Open Database"}, "values": {"sites": {"Pa": {"Vzz_1e21_V_per_m2": 21.9, "asymmetry": 0.51, "Vzz_axis": "along c"}, "Cl1": {"Vzz_1e21_V_per_m2": 3.25, "asymmetry": 0.14, "isotope": "35Cl", "quadrupole_coupling_size_MHz": 6.42, "highest_NQR_line_MHz": 3.22}, "Cl2": {"Vzz_1e21_V_per_m2": 5.84, "asymmetry": 0.51, "isotope": "35Cl", "quadrupole_coupling_size_MHz": 11.5, "highest_NQR_line_MHz": 6.01}, "Cl3": {"Vzz_1e21_V_per_m2": 3.0, "asymmetry": 0.48, "isotope": "35Cl", "quadrupole_coupling_size_MHz": 5.92, "highest_NQR_line_MHz": 3.07}}}, "ground_state": {"method": "r²SCAN+rVV10", "program": "dft", "energy_above_hull_meV_per_atom": 0, "magnetic_order": "none"}, "run_times": {"this_property": ["r²SCAN+rVV10 single point with electric field gradients (12 atoms, 120 k-points, 800 eV cutoff): 96 s on 16 vCPUs (AMD EPYC)."]}}